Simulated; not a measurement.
{"formula": "FeIrCl6", "space_group": "P-31c", "property": "Bader charges", "method": {"name": "r²SCAN+U+rVV10 (U = 2.5 eV on Fe), with Bader's analysis of the density", "program": "our DFT code", "known_error": "In our tests on over 100 crystals, our DFT code's and VASP's mean charges of an element differed by 0.01 e in the median, and by about 0.3 e at most, in perchlorates, where our DFT code's match a calculation with all the electrons."}, "notes": ["A Bader charge is not an oxidation state: in a salt it's usually smaller, and in an alloy it also counts how the atoms share the space.", "Our own script averages the atoms' charges, and gives any maximum of the density on a bond between two like atoms of a non-metal or metalloid to those atoms.", "The values leave out spin–orbit coupling.", "The remaining notes are on the crystal's structure and ground state.", "In our tests on five chlorides and bromides, the gap in r²SCAN with a U was up to 1.5 eV too narrow.", "With spin–orbit coupling a gap in r²SCAN+U+rVV10 is usually too narrow, so it needn't be nearer the real one than the gap without.", "r²SCAN+U+rVV10 can choose the wrong magnetic order, or give one to a crystal that really has none."], "structure": {"cell": {"a": 6.015, "c": 11.417}, "sites": [["Fe", "2a", 0, 0, 0.25], ["Ir", "2c", "1/3", "2/3", 0.25], ["Cl", "12i", 0.0201, 0.3398, 0.1325]], "relaxed_in": "r²SCAN+U+rVV10 (U = 2.5 eV on Fe)", "starting_structure": "a calculated one, made by putting other elements into a structure from the Materials Project or the Crystallography Open Database and relaxing it with the learned potential PET-OMat"}, "values": {"mean_charges_e": {"Fe": 1.65, "Ir": 1.06, "Cl": -0.45}, "mean_basin_volumes_Å3": {"Fe": 9.2, "Ir": 14.6, "Cl": 25.8}}, "ground_state": {"method": "r²SCAN+U+rVV10", "program": "our DFT code", "energy_above_hull_meV_per_atom": 0, "magnetic_order": "antiferromagnetic"}, "run_times": {"this_property": ["Our DFT code, r²SCAN+U+rVV10 single point with Bader charges (16 atoms, 144 k-points, spin-polarised): 66 s on 16 vCPUs (Intel Xeon)."]}}